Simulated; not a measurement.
{"formula": "Sr2InMoO6", "space_group": "P2_1/c", "property": "magnetic ground state among collinear orders", "method": {"name": "r²SCAN+U (U = 2.7 eV on Mo)", "program": "dft", "known_error": "On oxides and halides with a U in our tests, it told rightly whether a magnet has a net moment or is an antiferromagnet in 158 of 184, missed measured ordered moments by 0.3 μB on average, and gave an order to 10 of 11 that really have none. Its competing phases and elements may have used one too. Put on one zero, their energies agreed within 0.13 meV per atom in nine of ten, but about one magnetic run in fifty ended in another state."}, "notes": ["The moments are spins alone, and a site's is that within a sphere whose radius is about 0.4 of its atom's shortest bond. That holds only a third to three quarters of a 4d or 5d ion's spin.", "The gap in r²SCAN+U may be too narrow, but a U on Mo or W can also open a gap in a crystal that is really a metal.", "A U can give moments to a compound with one d electron that really has none, as it does the metal SrVO₃, and VO₂, whose ions really pair."], "caution": "Some of these results are doubtful; see the notes after them.", "values": {"magnetic_order": "ferromagnetic", "kind_of_order_is_decided_in_this_method": true, "net_moment_μB_per_formula_unit": 1.0, "magnetisation_T": 0.088, "site_moments_μB": {"Mo": 0.53}, "list_of_orders": [{"order": "parallel spins", "energy_meV_per_magnetic_atom": 0}, {"order": "spins opposed in all of the Mo–Mo pairs at 5.69 Å, none at 5.71 Å and 2/3 at 5.75 Å", "energy_meV_per_magnetic_atom": 1.0}, {"order": "spins opposed in half of the Mo–Mo pairs at 5.69 Å, 1/4 at 5.71 Å and 2/3 at 5.75 Å", "energy_meV_per_magnetic_atom": 1.3}, {"order": "spins opposed in all of the Mo–Mo pairs at 5.69 Å, half at 5.71 Å and 1/3 at 5.75 Å", "energy_meV_per_magnetic_atom": 1.3}]}, "structure": {"cell": {"a": 5.694, "b": 5.74, "c": 9.883, "beta": 124.66}, "sites": [["Sr", "4e", 0.2557, 0.0318, 0.7513], ["In", "2a", 0, 0, 0], ["Mo", "2d", 0.5, 0, 0.5], ["O", "4e", 0.189, 0.0196, 0.2585], ["O", "4e", 0.2663, 0.6988, 0.0321], ["O", "4e", 0.3343, 0.2213, 0.0402]], "relaxed_in": "r²SCAN+U (U = 2.7 eV on Mo)", "starting_structure": "a calculated one from the Alexandria database"}, "ground_state": {"method": "r²SCAN+U", "program": "dft", "energy_above_hull_meV_per_atom": 8}, "notes_on_the_results": {"notes": ["By their coarse meshes of k-points, the list's energies can be several meV off.", "This is the lowest state found from ten collinear starts. The list's distances and energies, per Mo, are from rougher runs with fewer k-points, on the structure relaxed from parallel spins. With the full k-points, and relaxed only where that promised a gain, the best other state lies 1.0 meV per Mo higher. The list leaves out further states, from +1.3 up.", "The electrons with a U may settle in several states, and this is the lowest that a search found in this cell."]}}